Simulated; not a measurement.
{"material": "CuZn(110) on TiB(210) (FeB structure)", "family": "metal films on borides", "design": {"metal": "CuZn(110)", "substrate": "TiB(210)"}, "interface": "CuZn(110) on TiB(210) (FeB structure)", "metal_structure": "caesium chloride", "model": "A clean film on a clean face, at 0 K. It is strained to a common cell with at least six of its atoms to a layer, and never to a smaller one or a multiple of that, even where the two lattices match, so it usually meets the face at many different sites. The work of adhesion is the work to part them, or twice the metal's surface energy if that is less. The contact angle follows from it by the Young–Dupré equation.", "method": "r²SCAN+rVV10 with PAW at 450 eV, in the DFT code. The learned potential PET-MAD searched for the face's reconstruction and the film's placing, and DFT relaxed the lowest that it found, with the ceramic's lower half held and the film's outer layers rigid. There is no dipole correction. Each material's crystal and surface energy, and an insulator's band edges, were calculated once beforehand, and aren't among this design's timed runs.", "check_against_measurements": {"summary": "The work of adhesion was compared with published wetting, mostly read at second hand (Samsonov 1973, Passerone 2006 and 2007, and others). Nearly all is of liquid drops, whose works were divided by 0.78, the median ratio of the liquids' measured tensions to the calculated surface energies. On 18 pairs, changes were 1.21 J/m² off, against 1.36 for predicting none. All 18 were calculated to wet fully, though 13 were measured at over 90°, perhaps on oxidised faces. Each value is then twice the metal's surface energy, whatever the substrate. With one disputed pair, Cu on TiB₂, the method is no better than predicting no change. The height is unchecked. Those pairs are all on TiB₂, ZrB₂ and HfB₂, so the other borides are unchecked, as are films of Sb, Bi and compounds.", "properties": {"work of adhesion": {"bar": "missed, with an error in a change of 1.21 J/m² where at most 0.45 was allowed, and 55% of signs right where 80% were needed", "least_change_taken_as_resolved": "1.3 J/m²"}}}, "known_limit": "The work to part is the strained film's, while the metal's surface energy is the unstrained one. The contact angle, the cap on the work of adhesion and any interface energy therefore mix the two, and may be biased where the strain changes the film's area by over 5%, as it does in this cell. The size of that bias wasn't calculated.", "warnings": ["The film is perfectly ordered, and none of its elements is let gather at a face. Its contact angle is only formal."], "caution": "Some of these results are doubtful; see the notes after them.", "work_of_adhesion_J_per_m2": 3.23, "work_to_part_J_per_m2": 3.42, "work_to_part_before_sides_relax_J_per_m2": 4.1, "work_to_part_by_PET_MAD_J_per_m2": 3.01, "given_back_as_sides_relax_J_per_m2": {"film": 0.61, "ceramic": 0.07}, "contact_angle_degrees": 0, "metal_surface_energy_J_per_m2": 1.61, "ceramic_surface_energy_mean_of_both_faces_J_per_m2": 3.15, "first_layer_above_highest_ceramic_atom_angstrom": 1.64, "first_layer_to_nearest_ceramic_atom": {"Cu–B": {"least_angstrom": 2.11, "mean_angstrom": 2.17, "film_atoms": 6, "film_atoms_near_the_least": 6, "near_means_within_angstrom": 0.35}, "Cu–Ti": {"least_angstrom": 2.5, "mean_angstrom": 2.64, "film_atoms": 6, "film_atoms_near_the_least": 6, "near_means_within_angstrom": 0.35}, "Zn–B": {"least_angstrom": 2.19, "mean_angstrom": 2.3, "film_atoms": 6, "film_atoms_near_the_least": 6, "near_means_within_angstrom": 0.35}, "Zn–Ti": {"least_angstrom": 2.62, "mean_angstrom": 2.66, "film_atoms": 6, "film_atoms_near_the_least": 6, "near_means_within_angstrom": 0.35}}, "in_the_top_angstrom_of_a_cell_of_the_bare_face": "4 B and 4 Ti", "area_angstrom2": 78.4, "film_principal_strains": [0.0477, 0.0437], "angle_as_laid_between_film_shortest_in_plane_bond_and_face_shortest_repeat_degrees": 54.8, "k_mesh": [3, 3, 1], "crystals": ["TiB is indexed in Pnma, with a = 6.091 Å, b = 3.044 Å, c = 4.550 Å, as DFT relaxed it. It started from the Crystallography Open Database's entry 9008946, which PET-MAD relaxed first.", "CuZn is indexed in Pm-3m, with a = 2.906 Å, as DFT relaxed it. It started from the Crystallography Open Database's entry 9008814, which PET-MAD relaxed first."], "structure_relaxed_by_PET_MAD": {"cell_angstrom": [[-8.612, 0.0, 0.0], [0.0, -9.1, 0.0], [0.0, 0.0, 25.995]], "elements": ["B", "B", "B", "B", "Ti", "Ti", "Ti", "Ti", "Ti", "Ti", "Ti", "Ti", "B", "B", "B", "B", "B", "B", "B", "B", "Ti", "Ti", "Ti", "Ti", "Ti", "Ti", "Ti", "Ti", "B", "B", "B", "B", "B", "B", "B", "B", "Ti", "Ti", "Ti", "Ti", "Ti", "Ti", "Ti", "Ti", "B", "B", "B", "B", "B", "B", "B", "B", "Ti", "Ti", "Ti", "Ti", "Ti", "Ti", "Ti", "Ti", "B", "B", "B", "B", "Zn", "Zn", "Zn", "Zn", "Zn", "Zn", "Cu", "Cu", "Cu", "Cu", "Cu", "Cu", "Zn", "Zn", "Zn", "Zn", "Zn", "Zn", "Cu", "Cu", "Cu", "Cu", "Cu", "Cu", "Zn", "Zn", "Zn", "Zn", "Zn", "Zn", "Cu", "Cu", "Cu", "Cu", "Cu", "Cu", "Zn", "Zn", "Zn", "Zn", "Zn", "Zn", "Cu", "Cu", "Cu", "Cu", "Cu", "Cu"], "positions_angstrom": [[-2.519, -2.766, 5.5], [-2.519, -7.316, 5.5], [-6.825, -4.058, 5.5], [-6.825, -8.608, 5.5], [-4.529, -3.98, 5.612], [-4.529, -8.53, 5.612], [-0.222, -2.845, 5.612], [-0.222, -7.394, 5.612], [-1.956, -0.565, 6.034], [-1.956, -5.115, 6.034], [-6.262, -1.71, 6.034], [-6.262, -6.26, 6.034], [-3.867, -1.845, 6.2], [-3.867, -6.395, 6.2], [-8.173, -0.43, 6.2], [-8.173, -4.98, 6.2], [-4.717, -2.724, 7.527], [-4.717, -7.274, 7.527], [-0.411, -4.101, 7.527], [-0.411, -8.651, 7.527], [-6.681, -3.989, 7.739], [-6.681, -8.539, 7.739], [-2.375, -2.836, 7.739], [-2.375, -7.386, 7.739], [-4.078, -0.557, 8.168], [-4.078, -5.107, 8.168], [-8.384, -1.718, 8.168], [-8.384, -6.268, 8.168], [-1.742, -0.454, 8.35], [-1.742, -5.004, 8.35], [-6.048, -1.82, 8.35], [-6.048, -6.37, 8.35], [-6.858, -2.737, 9.698], [-6.853, -7.285, 9.707], [-2.552, -4.088, 9.699], [-2.547, -8.64, 9.707], [-0.216, -3.986, 9.889], [-0.214, -8.54, 9.892], [-4.523, -2.84, 9.888], [-4.521, -7.385, 9.891], [-6.233, -0.573, 10.324], [-6.227, -5.124, 10.335], [-1.921, -1.701, 10.337], [-1.927, -6.252, 10.325], [-3.878, -0.462, 10.517], [-3.875, -5.012, 10.524], [-8.181, -1.814, 10.524], [-8.184, -6.364, 10.516], [-4.725, -4.123, 11.852], [-4.718, -8.678, 11.833], [-0.417, -2.703, 11.854], [-0.412, -7.247, 11.832], [-2.373, -3.94, 12.012], [-2.34, -8.569, 12.039], [-6.68, -2.887, 12.009], [-6.647, -7.357, 12.038], [-8.342, -0.531, 12.421], [-8.446, -5.073, 12.374], [-4.141, -1.752, 12.374], [-4.037, -6.295, 12.419], [-1.71, -1.724, 12.643], [-1.765, -6.317, 12.589], [-6.07, -0.507, 12.588], [-6.018, -5.102, 12.642], [-7.046, -4.589, 14.535], [-10.792, -5.042, 14.41], [-6.995, -8.322, 14.562], [-11.304, -7.603, 14.565], [-6.474, -10.887, 14.407], [-11.354, -11.357, 14.532], [-8.87, -2.891, 14.023], [-4.57, -3.941, 14.016], [-8.954, -7.175, 13.966], [-5.388, -6.384, 14.536], [-9.716, -9.549, 14.524], [-4.646, -8.754, 13.962], [-9.19, -4.913, 16.352], [-5.146, -4.842, 16.434], [-9.331, -7.924, 16.406], [-5.023, -8.018, 16.407], [-9.449, -11.078, 16.432], [-4.889, -11.015, 16.364], [-7.235, -3.189, 16.465], [-11.537, -3.638, 16.473], [-7.203, -6.5, 16.396], [-11.6, -6.3, 16.539], [-7.279, -9.628, 16.539], [-11.51, -9.442, 16.396], [-6.908, -4.934, 18.44], [-11.214, -4.934, 18.44], [-6.908, -7.967, 18.44], [-11.214, -7.967, 18.44], [-6.908, -11.0, 18.44], [-11.214, -11.0, 18.44], [-9.061, -3.417, 18.44], [-4.755, -3.417, 18.44], [-9.061, -6.45, 18.44], [-4.755, -6.45, 18.44], [-9.061, -9.484, 18.44], [-4.755, -9.484, 18.44], [-9.061, -4.934, 20.494], [-4.755, -4.934, 20.494], [-9.061, -7.967, 20.494], [-4.755, -7.967, 20.494], [-9.061, -11.0, 20.494], [-4.755, -11.0, 20.494], [-6.908, -3.417, 20.495], [-11.214, -3.417, 20.495], [-6.908, -6.45, 20.495], [-11.214, -6.45, 20.495], [-6.908, -9.484, 20.495], [-11.214, -9.484, 20.495]]}, "structure_relaxed_by_DFT": {"cell_angstrom": [[-8.612, 0.0, 0.0], [0.0, -9.1, 0.0], [0.0, 0.0, 25.995]], "elements": ["B", "B", "B", "B", "Ti", "Ti", "Ti", "Ti", "Ti", "Ti", "Ti", "Ti", "B", "B", "B", "B", "B", "B", "B", "B", "Ti", "Ti", "Ti", "Ti", "Ti", "Ti", "Ti", "Ti", "B", "B", "B", "B", "B", "B", "B", "B", "Ti", "Ti", "Ti", "Ti", "Ti", "Ti", "Ti", "Ti", "B", "B", "B", "B", "B", "B", "B", "B", "Ti", "Ti", "Ti", "Ti", "Ti", "Ti", "Ti", "Ti", "B", "B", "B", "B", "Zn", "Zn", "Zn", "Zn", "Zn", "Zn", "Cu", "Cu", "Cu", "Cu", "Cu", "Cu", "Zn", "Zn", "Zn", "Zn", "Zn", "Zn", "Cu", "Cu", "Cu", "Cu", "Cu", "Cu", "Zn", "Zn", "Zn", "Zn", "Zn", "Zn", "Cu", "Cu", "Cu", "Cu", "Cu", "Cu", "Zn", "Zn", "Zn", "Zn", "Zn", "Zn", "Cu", "Cu", "Cu", "Cu", "Cu", "Cu"], "positions_angstrom": [[-2.519, -2.766, 5.5], [-2.519, -7.316, 5.5], [-6.825, -4.058, 5.5], [-6.825, -8.608, 5.5], [-4.529, -3.98, 5.612], [-4.529, -8.53, 5.612], [-0.222, -2.845, 5.612], [-0.222, -7.394, 5.612], [-1.956, -0.565, 6.034], [-1.956, -5.115, 6.034], [-6.262, -1.71, 6.034], [-6.262, -6.26, 6.034], [-3.867, -1.845, 6.2], [-3.867, -6.395, 6.2], [-8.173, -0.43, 6.2], [-8.173, -4.98, 6.2], [-4.717, -2.724, 7.527], [-4.717, -7.274, 7.527], [-0.411, -4.101, 7.527], [-0.411, -8.651, 7.527], [-6.681, -3.989, 7.739], [-6.681, -8.539, 7.739], [-2.375, -2.836, 7.739], [-2.375, -7.386, 7.739], [-4.078, -0.557, 8.168], [-4.078, -5.107, 8.168], [-8.384, -1.718, 8.168], [-8.384, -6.268, 8.168], [-1.742, -0.454, 8.35], [-1.742, -5.004, 8.35], [-6.048, -1.82, 8.35], [-6.048, -6.37, 8.35], [-6.875, -2.726, 9.689], [-6.871, -7.279, 9.695], [-2.569, -4.099, 9.689], [-2.565, -8.646, 9.695], [-0.25, -3.98, 9.893], [-0.247, -8.529, 9.894], [-4.556, -2.845, 9.893], [-4.553, -7.397, 9.893], [-6.249, -0.567, 10.337], [-6.248, -5.12, 10.356], [-1.942, -1.706, 10.356], [-1.943, -6.259, 10.336], [-3.897, -0.463, 10.508], [-3.892, -5.005, 10.513], [-8.198, -1.821, 10.513], [-8.203, -6.363, 10.509], [-4.732, -4.121, 11.834], [-4.728, -8.68, 11.813], [-0.426, -2.705, 11.834], [-0.422, -7.246, 11.813], [-2.378, -3.938, 11.991], [-2.35, -8.559, 12.007], [-6.684, -2.889, 11.991], [-6.656, -7.366, 12.009], [-8.353, -0.519, 12.403], [-8.429, -5.078, 12.388], [-4.121, -1.748, 12.389], [-4.046, -6.308, 12.401], [-1.714, -1.722, 12.65], [-1.778, -6.321, 12.593], [-6.083, -0.506, 12.593], [-6.019, -5.106, 12.651], [-7.011, -4.498, 14.512], [-10.747, -5.055, 14.385], [-6.977, -8.35, 14.524], [-11.284, -7.578, 14.522], [-6.438, -10.875, 14.386], [-11.312, -11.442, 14.51], [-8.831, -2.874, 13.969], [-4.529, -3.953, 13.97], [-8.928, -7.213, 13.916], [-5.479, -6.366, 14.454], [-9.796, -9.564, 14.449], [-4.622, -8.716, 13.917], [-9.136, -4.878, 16.285], [-5.145, -4.866, 16.375], [-9.315, -7.949, 16.332], [-5.01, -7.984, 16.334], [-9.451, -11.064, 16.372], [-4.827, -11.054, 16.285], [-7.226, -3.148, 16.416], [-11.531, -3.685, 16.417], [-7.213, -6.503, 16.323], [-11.559, -6.297, 16.486], [-7.249, -9.637, 16.486], [-11.518, -9.428, 16.323], [-6.907, -4.933, 18.36], [-11.213, -4.933, 18.36], [-6.907, -7.966, 18.36], [-11.213, -7.966, 18.36], [-6.907, -11.0, 18.36], [-11.213, -11.0, 18.36], [-9.06, -3.416, 18.36], [-4.754, -3.416, 18.36], [-9.06, -6.45, 18.36], [-4.754, -6.45, 18.36], [-9.06, -9.483, 18.36], [-4.754, -9.483, 18.36], [-9.06, -4.933, 20.415], [-4.754, -4.933, 20.415], [-9.06, -7.966, 20.415], [-4.754, -7.966, 20.415], [-9.06, -11.0, 20.415], [-4.754, -11.0, 20.415], [-6.907, -3.416, 20.415], [-11.213, -3.416, 20.415], [-6.907, -6.45, 20.415], [-11.213, -6.45, 20.415], [-6.907, -9.483, 20.415], [-11.213, -9.483, 20.415]]}, "work_of_adhesion_is_capped": "The calculated work to part is larger than the metal's own work of cohesion, so the work of adhesion is the latter. The work to part is the interface's, and a margin of under about 0.1 J/m² doesn't settle which would break first.", "notes_on_the_results": {"warnings": ["The first layer's atoms have moved sideways against one another by 0.6 Å in rms, so that layer has turned or rearranged under the rest of the film, and the results are for that structure. In PET-MAD this placing takes 3.01 J/m² to part, against a median of 2.94 for all 16."]}, "run_times": ["search of a film's placings with PET-MAD (112 atoms): 84 s on 16 vCPUs (AMD EPYC).", "r²SCAN+rVV10 relaxation of a slab, 5 runs (48 to 112 atoms): 65 to 609 s each on 16 vCPUs (AMD EPYC, Intel Xeon)."]}